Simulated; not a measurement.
{"material": "amorphous Si₀.₇Zn₀.₃O₁.₇ on monolayer WS₂", "family": "amorphous insulators on monolayer channels", "design": {"channel": "WS2", "host": "Si", "guest": "Zn", "share": 0.3, "nitrogen": 0}, "what": "one periodic stack of amorphous Si₀.₇Zn₀.₃O₁.₇ and monolayer WS₂, with two interfaces", "formula": "W12Zn15H8O89S24Si35", "method": "A stack is periodic, with one perfect trigonal prismatic sheet of 12 formula units between the two faces of a film of the insulator. The film was melted and quenched alone by the learned potential PET-MAD, with every mass set to 25 u, and four hydrogens on each face, which extra anions balance (two H₂O in an oxide). Restraints kept it within 21 Å, the anions apart, and each hydrogen on an anion near its face. That potential, with D3's dispersion, laid the sheet on the film and set the stack's height. Then r²SCAN+rVV10 relaxed its atoms for up to about eight steps at Γ, and r²SCAN at one other k-point lined up the sheet and the film's middle by the potentials at their atoms. The insulator's edges are medians over 6 cells of the glass alone, which PET-MAD quenched and r²SCAN relaxed. They are from PBE0 with 1/ε∞ of exact exchange, in one snapshot of PET-MAD's zero-point and 300 K vibrations. The sheet is cut from the 2H crystal, as r²SCAN+rVV10 relaxes that. Its edges are the free sheet's in HSE06, each moved as spin–orbit coupling moves r²SCAN's. The code is our DFT code, but for the crystal, the spin–orbit shifts and the glass's ε∞, which are VASP's.", "check_against_measurements": {"summary": "This method failed its check, against 20 barriers for holes by photoemission on MoS₂ and WS₂ of one or more layers. A change of insulator was 1.31 eV off (root mean square), where 0.5 was allowed and predicting no change gives 1.28. The values were 1.0 eV off, and the worst, one each of TiO₂ and ZnO, 2.5 eV. Three changes of channel on silica were 0.95 eV off, against 0.57. Six conduction edges by internal photoemission were from 0.4 eV too low to 1.4 eV too high. These figures are from before hydrogen was tethered to the anions in the melt. The channel's gap, which the barrier for electrons subtracts, is unchecked, as are the density, the permittivity and the bonds.", "properties": {}}, "caveats": ["The barriers rest on the dipoles of the film's faces, which the potential and the assumed amount of hydrogen set, and the standard errors leave that out. The potential feels no long-range field, and nothing keeps a film unpolarised. So a stack's barriers are for the film's middle, between faces whose own can differ by 2 eV. An insulator that is grown on a sheet may meet it quite differently, and its screening of the sheet's gap isn't included.", "A stack has a gap if r²SCAN gives it over 0.3 eV at its one k-point. The others are averaged in, and the mean is unsound if they are the majority.", "By our own rule, a cell is partly crystallised if its cations' strongest Bragg peak is over half a perfect crystal's. Glassy ones have 0.15 to 0.4 of it, and some lie between.", "The hybrid's gaps of these glasses can miss those of real films by about 2 eV either way. Silica's is 9.9 eV against a measured 8.9 (Afanas'ev and Stesmans, 2000).", "The quick quench leaves defects in some films, such as molecules of water, or silicon with under four anions."], "against_photoemission": "This very pair wasn't compared. In the check's SiO₂ on monolayer WS₂, the barrier for holes is 0.97 eV above one group's measured value. In the check's SiO₂ on multilayer WS₂, the insulator's conduction edge over the channel's valence edge is 0.59 eV above one group's measured value, and the barrier for holes is 0.85 eV above one group's measured value. This design may miss by another amount.", "this_stack": {"electron_barrier_ev": 1.646, "hole_barrier_ev": 3.864, "r2scan_gap_at_one_k_point_ev": 2.456}, "mean_of_all_stacks": {"electron_barrier_ev": 1.746, "hole_barrier_ev": 3.765, "percent_with_a_gap": 100.0}, "partly_crystallised": false, "strongest_bragg_peak_of_the_cations": 0.129, "closest_pair_across_without_hydrogen": {"atoms": "S–O", "angstrom": 3.04}, "hydrogens_on_no_anion": 0, "oxygens_with_two_or_more_hydrogens": 0, "silicons_with_under_four_anions": 0, "quench_ps": 14.4, "structure_from_learned_potential": {"lattice_angstrom": [[10.97, 0.0, 0.0], [-5.485, 9.5, 0.0], [0.0, 0.0, 27.41]], "sites_fractional": [["W", 0.165, 0.6542, 0.0588], ["S", 0.8334, 0.3217, 0.0026], ["S", 0.8317, 0.3212, 0.1162], ["W", 0.3331, 0.988, 0.0598], ["S", 0.9983, 0.655, 0.0023], ["S", 0.9988, 0.6545, 0.1161], ["W", 0.1662, 0.1545, 0.0603], ["S", 0.8328, 0.8217, 0.0024], ["S", 0.8319, 0.8214, 0.1164], ["W", 0.3322, 0.488, 0.0594], ["S", 0.0006, 0.1547, 0.0035], ["S", 0.9981, 0.1543, 0.1169], ["W", 0.4984, 0.8212, 0.059], ["S", 0.1646, 0.4864, 0.0026], ["S", 0.1657, 0.4889, 0.1162], ["W", 0.4993, 0.3216, 0.0595], ["S", 0.1671, 0.9887, 0.0035], ["S", 0.1659, 0.9873, 0.1169], ["W", 0.6656, 0.6551, 0.0592], ["S", 0.3316, 0.3205, 0.0029], ["S", 0.3333, 0.3225, 0.1167], ["W", 0.8323, 0.9875, 0.0593], ["S", 0.4987, 0.6546, 0.0023], ["S", 0.4987, 0.6557, 0.1161], ["W", 0.666, 0.1552, 0.059], ["S", 0.3321, 0.8219, 0.0021], ["S", 0.3309, 0.8197, 0.1156], ["W", 0.8321, 0.4879, 0.0594], ["S", 0.4988, 0.1546, 0.0025], ["S", 0.5003, 0.1553, 0.1164], ["W", 0.9986, 0.8213, 0.0595], ["S", 0.6658, 0.4878, 0.0024], ["S", 0.6656, 0.4888, 0.116], ["W", 0.9986, 0.321, 0.0598], ["S", 0.6662, 0.988, 0.0022], ["S", 0.6651, 0.9886, 0.1154], ["Si", 0.9202, 0.8585, 0.3353], ["Si", 0.3159, 0.9056, 0.804], ["O", 0.4654, 0.9034, 0.3803], ["O", 0.4345, 0.6405, 0.4394], ["O", 0.3698, 0.8567, 0.4649], ["O", 0.4346, 0.6168, 0.5346], ["O", 0.2397, 0.9211, 0.3943], ["Zn", 0.0724, 0.4233, 0.6399], ["O", 0.7712, 0.4687, 0.3873], ["O", 0.5898, 0.944, 0.2954], ["Si", 0.4305, 0.2788, 0.3002], ["O", 0.0203, 0.8834, 0.7537], ["O", 0.219, 0.6706, 0.3895], ["O", 0.4746, 0.2792, 0.7794], ["O", 0.4983, 0.3062, 0.4218], ["O", 0.4219, 0.3372, 0.693], ["O", 0.3236, 0.3373, 0.2854], ["O", 0.2207, 0.9763, 0.8175], ["O", 0.9434, 0.3761, 0.3838], ["Zn", 0.937, 0.2164, 0.5661], ["Zn", 0.9983, 0.7776, 0.6527], ["O", 0.7552, 0.7522, 0.7553], ["O", 0.2477, 0.7992, 0.7574], ["Si", 0.196, 0.0074, 0.5244], ["Si", 0.4281, 0.2919, 0.4755], ["O", 0.885, 0.4085, 0.654], ["O", 0.1815, 0.5614, 0.8209], ["O", 0.9567, 0.751, 0.5816], ["O", 0.125, 0.0649, 0.5626], ["O", 0.3113, 0.7651, 0.3045], ["O", 0.2015, 0.5016, 0.3092], ["O", 0.0139, 0.5821, 0.3252], ["Si", 0.5295, 0.1742, 0.7601], ["O", 0.7727, 0.3485, 0.3063], ["Zn", 0.4216, 0.8936, 0.5339], ["Si", 0.9363, 0.0013, 0.8708], ["O", 0.8064, 0.1561, 0.8181], ["O", 0.2145, 0.1448, 0.7472], ["Si", 0.0245, 0.1293, 0.38], ["O", 0.4653, 0.7018, 0.817], ["O", 0.8433, 0.1187, 0.7261], ["Si", 0.0558, 0.4801, 0.5128], ["O", 0.0368, 0.0643, 0.8221], ["O", 0.7595, 0.1901, 0.601], ["O", 0.6953, 0.8009, 0.5572], ["O", 0.5039, 0.7065, 0.345], ["O", 0.9583, 0.935, 0.6531], ["O", 0.0543, 0.4199, 0.5669], ["O", 0.8997, 0.6305, 0.8023], ["Si", 0.4692, 0.5935, 0.3882], ["Si", 0.5579, 0.6538, 0.5741], ["O", 0.6945, 0.1673, 0.2344], ["Zn", 0.1853, 0.4665, 0.7607], ["O", 0.5527, 0.4014, 0.3325], ["O", 0.4862, 0.9166, 0.2077], ["O", 0.3097, 0.132, 0.488], ["O", 0.3471, 0.133, 0.3301], ["O", 0.8073, 0.6193, 0.5046], ["Si", 0.5166, 0.8234, 0.6458], ["Zn", 0.3159, 0.9491, 0.6205], ["O", 0.7497, 0.9599, 0.2242], ["Si", 0.8882, 0.7214, 0.7585], ["Si", 0.1784, 0.6258, 0.332], ["Zn", 0.1353, 0.1253, 0.6328], ["O", 0.8796, 0.0412, 0.5375], ["Zn", 0.8248, 0.1242, 0.6563], ["O", 0.456, 0.8892, 0.6063], ["O", 0.8949, 0.6487, 0.7068], ["O", 0.9256, 0.1337, 0.8957], ["O", 0.6101, 0.5409, 0.576], ["O", 0.4143, 0.7835, 0.6935], ["O", 0.0259, 0.9671, 0.9108], ["O", 0.6035, 0.2997, 0.637], ["Si", 0.6104, 0.4326, 0.3872], ["Zn", 0.9243, 0.9195, 0.5809], ["O", 0.9279, 0.3548, 0.4817], ["O", 0.0602, 0.8677, 0.4966], ["Si", 0.2523, 0.7395, 0.7033], ["Si", 0.7284, 0.9253, 0.516], ["O", 0.9419, 0.3807, 0.8772], ["Si", 0.331, 0.6741, 0.8471], ["O", 0.6145, 0.9759, 0.5146], ["Si", 0.974, 0.7159, 0.5255], ["Si", 0.2379, 0.3811, 0.3244], ["Zn", 0.5927, 0.9822, 0.4428], ["O", 0.6801, 0.9206, 0.661], ["O", 0.7207, 0.165, 0.4248], ["O", 0.3195, 0.4145, 0.7677], ["O", 0.0901, 0.2446, 0.3365], ["O", 0.5217, 0.2595, 0.2573], ["O", 0.6991, 0.2534, 0.7551], ["Zn", 0.7967, 0.7687, 0.431], ["Zn", 0.9324, 0.4994, 0.7156], ["O", 0.3389, 0.4424, 0.3724], ["Si", 0.4548, 0.2259, 0.6653], ["Si", 0.8841, 0.266, 0.43], ["O", 0.7699, 0.4289, 0.2154], ["Si", 0.6903, 0.4871, 0.5393], ["O", 0.7851, 0.8732, 0.86], ["O", 0.05, 0.6245, 0.5156], ["O", 0.4665, 0.1215, 0.7057], ["Si", 0.3545, 0.5366, 0.4851], ["O", 0.7808, 0.4327, 0.569], ["O", 0.3168, 0.613, 0.9026], ["Zn", 0.994, 0.534, 0.8199], ["O", 0.3213, 0.8201, 0.8508], ["O", 0.6958, 0.1701, 0.9019], ["Si", 0.8398, 0.2049, 0.874], ["O", 0.1869, 0.8001, 0.6634], ["O", 0.8962, 0.9878, 0.3559], ["O", 0.5013, 0.6746, 0.6257], ["O", 0.6065, 0.577, 0.402], ["Si", 0.4693, 0.8294, 0.3293], ["O", 0.3172, 0.1251, 0.6338], ["O", 0.8941, 0.7553, 0.38], ["Si", 0.6886, 0.3029, 0.2548], ["O", 0.155, 0.5643, 0.701], ["Zn", 0.8126, 0.8982, 0.703], ["Si", 0.3568, 0.3025, 0.7487], ["O", 0.3586, 0.3921, 0.4797], ["O", 0.9627, 0.384, 0.7639], ["O", 0.1991, 0.5126, 0.4855], ["O", 0.4747, 0.0349, 0.7935], ["Si", 0.7546, 0.3302, 0.6155], ["O", 0.7274, 0.8695, 0.4615], ["O", 0.1501, 0.0991, 0.396], ["O", 0.9765, 0.1858, 0.426], ["Si", 0.8745, 0.4458, 0.35], ["Si", 0.3116, 0.8318, 0.4111], ["O", 0.0875, 0.9321, 0.3199], ["Si", 0.8281, 0.2205, 0.7639], ["O", 0.8209, 0.7848, 0.2883], ["O", 0.2812, 0.9415, 0.5516], ["Si", 0.2086, 0.0208, 0.3601], ["O", 0.0317, 0.2282, 0.6349], ["Si", 0.1229, 0.0202, 0.7855], ["Si", 0.63, 0.9996, 0.2397], ["O", 0.5663, 0.3564, 0.5104], ["Zn", 0.655, 0.7709, 0.812], ["H", 0.8021, 0.844, 0.267], ["H", 0.4009, 0.8627, 0.2263], ["H", 0.7953, 0.5221, 0.2261], ["H", 0.8142, 0.0149, 0.1987], ["H", 0.6117, 0.0889, 0.89], ["H", 0.0364, 0.4108, 0.8886], ["H", 0.4008, 0.6386, 0.9211], ["H", 0.0926, 0.9436, 0.8975]]}, "structure_after_r2scan": {"lattice_angstrom": [[10.97, 0.0, 0.0], [-5.485, 9.5, 0.0], [0.0, 0.0, 27.41]], "sites_fractional": [["W", 0.1699, 0.6324, 0.0593], ["S", 0.8387, 0.3001, 0.0027], ["S", 0.8367, 0.2994, 0.1169], ["W", 0.3375, 0.9661, 0.0599], ["S", 0.0035, 0.6326, 0.0021], ["S", 0.0035, 0.6326, 0.1168], ["W", 0.1709, 0.1326, 0.0602], ["S", 0.8371, 0.7992, 0.002], ["S", 0.8367, 0.7988, 0.1166], ["W", 0.3368, 0.4658, 0.0596], ["S", 0.0052, 0.1333, 0.0031], ["S", 0.0032, 0.1317, 0.1174], ["W", 0.5034, 0.7995, 0.0594], ["S", 0.1691, 0.4646, 0.0025], ["S", 0.1708, 0.4666, 0.117], ["W", 0.5038, 0.2994, 0.0595], ["S", 0.1717, 0.9666, 0.0029], ["S", 0.1703, 0.9652, 0.1172], ["W", 0.6703, 0.6328, 0.0591], ["S", 0.3366, 0.2988, 0.0025], ["S", 0.3379, 0.3, 0.1171], ["W", 0.8376, 0.9658, 0.0593], ["S", 0.5032, 0.6326, 0.0021], ["S", 0.5039, 0.6331, 0.1166], ["W", 0.671, 0.1332, 0.0593], ["S", 0.3367, 0.7999, 0.0022], ["S", 0.3361, 0.7981, 0.1165], ["W", 0.837, 0.4661, 0.0596], ["S", 0.5036, 0.1324, 0.0024], ["S", 0.5048, 0.1333, 0.117], ["W", 0.0037, 0.7993, 0.0594], ["S", 0.6703, 0.4656, 0.002], ["S", 0.6699, 0.4668, 0.1163], ["W", 0.0038, 0.2991, 0.0602], ["S", 0.6708, 0.9662, 0.002], ["S", 0.6712, 0.9664, 0.116], ["Si", 0.9209, 0.8575, 0.3429], ["Si", 0.3166, 0.9129, 0.8023], ["O", 0.4617, 0.8919, 0.3875], ["O", 0.4333, 0.6453, 0.4391], ["O", 0.3263, 0.826, 0.471], ["O", 0.4265, 0.6182, 0.5345], ["O", 0.2509, 0.9304, 0.3951], ["Zn", 0.0707, 0.4351, 0.639], ["O", 0.7693, 0.4703, 0.3872], ["O", 0.5871, 0.9543, 0.3019], ["Si", 0.4298, 0.2833, 0.2994], ["O", 0.022, 0.8887, 0.7525], ["O", 0.208, 0.6678, 0.3904], ["O", 0.4733, 0.2844, 0.7778], ["O", 0.4952, 0.3077, 0.4214], ["O", 0.4227, 0.3482, 0.6924], ["O", 0.3227, 0.342, 0.2851], ["O", 0.2247, 0.9868, 0.8158], ["O", 0.9479, 0.3847, 0.3831], ["Zn", 0.9373, 0.2269, 0.5655], ["Zn", 0.9968, 0.789, 0.652], ["O", 0.7564, 0.7646, 0.7545], ["O", 0.2443, 0.8052, 0.7563], ["Si", 0.1914, 0.0163, 0.5248], ["Si", 0.4243, 0.2978, 0.4746], ["O", 0.882, 0.4197, 0.6526], ["O", 0.1792, 0.5707, 0.8189], ["O", 0.9499, 0.7587, 0.5812], ["O", 0.1189, 0.0743, 0.5621], ["O", 0.3094, 0.7698, 0.308], ["O", 0.1987, 0.5043, 0.3097], ["O", 0.0099, 0.585, 0.3236], ["Si", 0.5288, 0.1805, 0.7578], ["O", 0.7688, 0.3463, 0.3071], ["Zn", 0.4161, 0.9033, 0.5314], ["Si", 0.9371, 0.0088, 0.8688], ["O", 0.807, 0.1669, 0.817], ["O", 0.2141, 0.1499, 0.7448], ["Si", 0.0305, 0.1353, 0.382], ["O", 0.4618, 0.7051, 0.814], ["O", 0.8419, 0.1245, 0.725], ["Si", 0.0516, 0.4879, 0.5117], ["O", 0.0379, 0.0717, 0.82], ["O", 0.7572, 0.2008, 0.5996], ["O", 0.6868, 0.8074, 0.5565], ["O", 0.5036, 0.7078, 0.3451], ["O", 0.9559, 0.946, 0.6527], ["O", 0.0522, 0.4304, 0.5661], ["O", 0.8957, 0.6328, 0.7993], ["Si", 0.4682, 0.595, 0.3885], ["Si", 0.5509, 0.6599, 0.5737], ["O", 0.6851, 0.1604, 0.2364], ["Zn", 0.182, 0.4729, 0.7597], ["O", 0.5504, 0.4058, 0.3325], ["O", 0.5021, 0.8934, 0.211], ["O", 0.3069, 0.1394, 0.4885], ["O", 0.3465, 0.1362, 0.3288], ["O", 0.8026, 0.6315, 0.5034], ["Si", 0.5147, 0.8336, 0.6444], ["Zn", 0.3179, 0.9607, 0.6204], ["O", 0.7627, 0.9657, 0.2358], ["Si", 0.8862, 0.729, 0.7568], ["Si", 0.1738, 0.6274, 0.3327], ["Zn", 0.1327, 0.1358, 0.6325], ["O", 0.8704, 0.0487, 0.5384], ["Zn", 0.8202, 0.1332, 0.6549], ["O", 0.4563, 0.8999, 0.6041], ["O", 0.8906, 0.6569, 0.7047], ["O", 0.934, 0.146, 0.8931], ["O", 0.6069, 0.5496, 0.5757], ["O", 0.4126, 0.7959, 0.6919], ["O", 0.016, 0.9568, 0.9068], ["O", 0.6007, 0.3111, 0.6343], ["Si", 0.6084, 0.4342, 0.387], ["Zn", 0.9188, 0.9289, 0.5811], ["O", 0.9234, 0.3616, 0.481], ["O", 0.0559, 0.8768, 0.4967], ["Si", 0.2497, 0.7483, 0.7018], ["Si", 0.7218, 0.9318, 0.5155], ["O", 0.9407, 0.389, 0.8758], ["Si", 0.3297, 0.6809, 0.8452], ["O", 0.6051, 0.9774, 0.5086], ["Si", 0.9714, 0.7253, 0.5254], ["Si", 0.2365, 0.3842, 0.3244], ["Zn", 0.6185, 0.9785, 0.4355], ["O", 0.6784, 0.9298, 0.6595], ["O", 0.7289, 0.1674, 0.4217], ["O", 0.3136, 0.4173, 0.7671], ["O", 0.0902, 0.2454, 0.3367], ["O", 0.5231, 0.2668, 0.2568], ["O", 0.6987, 0.2602, 0.7528], ["Zn", 0.7926, 0.7546, 0.4392], ["Zn", 0.9285, 0.5084, 0.7148], ["O", 0.3373, 0.4445, 0.3727], ["Si", 0.4534, 0.2373, 0.6636], ["Si", 0.8905, 0.2744, 0.4291], ["O", 0.7769, 0.4224, 0.2151], ["Si", 0.6863, 0.4965, 0.5385], ["O", 0.7819, 0.8877, 0.8578], ["O", 0.0418, 0.6299, 0.5148], ["O", 0.4668, 0.1315, 0.7029], ["Si", 0.3487, 0.541, 0.4843], ["O", 0.7798, 0.4442, 0.5672], ["O", 0.3167, 0.62, 0.9003], ["Zn", 0.9914, 0.5409, 0.82], ["O", 0.3238, 0.8285, 0.849], ["O", 0.6993, 0.1748, 0.9022], ["Si", 0.842, 0.2125, 0.8733], ["O", 0.1849, 0.8105, 0.6623], ["O", 0.8995, 0.9901, 0.3614], ["O", 0.496, 0.6824, 0.6252], ["O", 0.6049, 0.5782, 0.4033], ["Si", 0.4655, 0.8306, 0.3329], ["O", 0.3148, 0.1368, 0.6325], ["O", 0.903, 0.7604, 0.3886], ["Si", 0.6875, 0.3013, 0.2549], ["O", 0.1533, 0.5734, 0.699], ["Zn", 0.8125, 0.9131, 0.7036], ["Si", 0.355, 0.3084, 0.7477], ["O", 0.354, 0.3971, 0.4783], ["O", 0.9622, 0.3918, 0.7617], ["O", 0.1926, 0.5146, 0.4841], ["O", 0.4751, 0.0393, 0.7898], ["Si", 0.7527, 0.3413, 0.614], ["O", 0.7295, 0.8749, 0.4615], ["O", 0.1589, 0.1082, 0.3972], ["O", 0.9883, 0.1998, 0.4275], ["Si", 0.8728, 0.4485, 0.3494], ["Si", 0.3013, 0.8248, 0.4153], ["O", 0.0855, 0.9304, 0.324], ["Si", 0.8281, 0.2285, 0.7626], ["O", 0.8133, 0.7748, 0.2985], ["O", 0.2756, 0.9506, 0.5524], ["Si", 0.2128, 0.0254, 0.3613], ["O", 0.0286, 0.2386, 0.6341], ["Si", 0.1241, 0.0264, 0.7839], ["Si", 0.6343, 0.9967, 0.2453], ["O", 0.5635, 0.3663, 0.5094], ["Zn", 0.6522, 0.7794, 0.8111], ["H", 0.7967, 0.8318, 0.2754], ["H", 0.4097, 0.8748, 0.22], ["H", 0.8009, 0.5174, 0.2225], ["H", 0.8261, 0.013, 0.2092], ["H", 0.6175, 0.0843, 0.8964], ["H", 0.032, 0.4215, 0.8908], ["H", 0.3992, 0.6293, 0.9162], ["H", 0.1149, 0.9922, 0.902]]}, "definitions": "The barrier for holes is the channel's valence edge less the insulator's, and that for electrons is the insulator's conduction edge less the channel's. By our own rule, the glass's valence edge passes over one filled level for every 20 anions, which in oxides usually puts it 0.2 to 0.7 eV under the highest, and with nitrogen can put it further. Its conduction edge passes over up to as many empty levels that are spread over fewer than ten atoms.", "run_times": ["r²SCAN and HSE06 on the channel in our DFT code, 2 runs (3 to 12 atoms): 22 to 28 s each on 16 vCPUs (AMD EPYC, Intel Xeon).", "melt, quench and vibrations of the glass with PET-MAD, 6 runs (119 atoms): 2,493 to 3,565 s each on 4 vCPUs (AMD EPYC).", "r²SCAN relaxation of the glass in our DFT code, 6 runs (119 atoms): 314 to 859 s each on 16 vCPUs (AMD EPYC).", "levels of the glass in our DFT code, once with HSE06 and twice with dielectric-dependent PBE0, 6 runs (119 atoms): 268 to 503 s each on 16 vCPUs (AMD EPYC, Intel Xeon).", "melt and quench of the film with PET-MAD, 16 runs (147 atoms): 1,758 to 3,210 s each on 4 vCPUs (AMD EPYC).", "relaxation of the sheet on the film with PET-MAD and D3, 16 runs (183 atoms): 460 to 771 s each on 4 vCPUs (AMD EPYC).", "r²SCAN+rVV10 relaxation of the stack in our DFT code, 16 runs (183 atoms): 66 to 204 s each on 16 vCPUs (AMD EPYC, Intel Xeon)."]}